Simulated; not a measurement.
{"formula": "V2Mn3CoGa2", "space_group": "R3m", "property": "plasma frequency and Fermi velocity", "method": {"name": "r²SCAN", "program": "The DFT code and BoltzTraP2 26.3.1", "known_error": "In our tests on 28 metals, its plasma frequencies missed the measured ones by 13% in the median and were mostly too high, most of all in the magnets Fe and FeSn, at 1.7 and 2.6 times the measured."}, "notes": ["BoltzTraP2 interpolated the bands from 213 irreducible k-points. The sums over the Fermi surface are at 300 K, without spin–orbit coupling. The plasma frequency is Drude's, unscreened. All electrons are taken to have one mean free path λ, which isn't calculated. Correlations that make electrons heavier are left out.", "These are the figures of the magnetic order that is given, and can change much with that order.", "The remaining notes are on the crystal's structure and ground state.", "r²SCAN puts the magnetic metals Cr, Fe and Co too low in energy beside many of their compounds, so one that has been made can seem unstable, most of all where that element is among its competing phases.", "r²SCAN can give a metal moments that are too large, or that the real one lacks, and can choose the wrong order.", "r²SCAN's large moments on Mn made several metals' volumes over 5% too large in our tests."], "structure": {"cell": {"a": 4.237, "c": 20.632}, "sites": [["V", "3a", 0, 0, 0], ["V", "3a", 0, 0, 0.5018], ["Mn", "3a", 0, 0, 0.1251], ["Mn", "3a", 0, 0, 0.3786], ["Mn", "3a", 0, 0, 0.6272], ["Co", "3a", 0, 0, 0.8753], ["Ga", "3a", 0, 0, 0.2497], ["Ga", "3a", 0, 0, 0.754]], "relaxed_in": "r²SCAN", "starting_structure": "a calculated one from the Materials Project"}, "values": {"plasma_frequency_eV": 3.1, "rms_fermi_velocity_1e5_m_per_s": 3.43, "resistivity_times_mean_free_path_1e-16_ohm_m2": 19.8, "lowest_plasma_frequency_eV": 2.91, "highest_plasma_frequency_eV": 3.19, "resistivity_times_mean_free_path_along_best_axis_1e-16_ohm_m2": 17.9, "resistivity_times_mean_free_path_along_worst_axis_1e-16_ohm_m2": 25.0, "spin_polarisation_of_current_percent": 75}, "ground_state": {"method": "r²SCAN", "program": "dft", "energy_above_hull_meV_per_atom": 71, "magnetic_order": "ferrimagnetic"}, "notes_on_the_results": {"notes": ["The plasma frequency is 3.19 eV in the ab plane and 2.91 along c, with a root mean square of 3.10.", "The resistivity times λ is 17.9 × 10⁻¹⁶ Ω m² in the ab plane and 25.0 along c, with a harmonic mean of 19.8.", "The mean plasma frequency is 2.90 eV for the majority spin and 1.11 eV for the minority spin, which add in squares. In these sums the two spins have 0.24 and 0.18 states per eV and atom, with root-mean-square velocities of 4.21 and 1.89 × 10⁵ m/s. With one relaxation time, the current's spin polarisation is 75%, in favour of the majority spin."]}, "run_times": {"this_property": ["r²SCAN single point with band energies, 3 runs (8 atoms, 864 k-points, spin-polarised): from 17 s (bands at 98 k-points) to 28 s (bands at 320 k-points) on 16 vCPUs (AMD EPYC), summing to 68 s.", "BoltzTraP2, band interpolation and Boltzmann transport, 2 runs (8 atoms, 11 bands): 6 s (98 irreducible k-points) and 6 s (213 irreducible k-points) on 4 vCPUs (AMD EPYC).", "Together these used 19 vCPU-minutes."]}}